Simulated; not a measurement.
{"formula": "CdSnP2", "space_group": "I-42d", "property": "relaxed structure and ground state", "method": {"name": "r²SCAN", "program": "VASP 6.6.1", "in_general": "The crystal is relaxed with density functional theory in VASP, a plane-wave PAW code, using r²SCAN, a meta-GGA functional, with spin. DFT starts from a learned potential's guess (PET-MAD or PET-OMat) where that lies near the starting structure, and from the starting structure too where the guess goes far. A few collinear magnetic orders are tried wherever a moment survives, and the relaxation keeps the starting symmetry unless such an order lowers it. All this is at 0 K, for perfectly ordered crystals, without zero-point energy, spin–orbit coupling, a Hubbard U or long-range dispersion forces. VASP gives the energies, forces and stresses, and our own optimiser moves the atoms and the cell, with the stress corrected for the finite cutoff."}, "values": {"volume_Å3_per_atom": 25.48, "density_g_per_cm3": 4.77, "formation_energy_eV_per_atom": -0.178, "cohesive_energy_eV_per_atom": 2.95, "band_gap_eV": 0.78, "least_direct_gap_eV": 0.78, "magnetic_order": "none"}, "structure": {"cell": {"a": 5.929, "c": 11.6}, "sites": [["Cd", "4a", 0, 0, 0], ["Sn", "4b", 0, 0, 0.5], ["P", "8d", 0.2573, 0.25, 0.125]], "relaxed_in": "r²SCAN", "starting_structure": "a calculated one from the Materials Project", "before_relaxation": {"space_group": "I-42d", "cell": {"a": 5.931, "c": 11.618}, "sites": [["Cd", "4a", 0, 0, 0], ["Sn", "4b", 0, 0, 0.5], ["P", "8d", 0.2582, 0.25, 0.125]]}}, "notes_on_the_results": {"notes": ["Relaxed CdSnP₂: space group I-42d, 8 atoms in the primitive cell, 25.48 Å³ per atom, 4.77 g/cm³", "Neighbours: Cd has 4 P at 2.57 Å [CdP₄ tetrahedron]. Sn has 4 P at 2.52 Å [SnP₄ tetrahedron]. P has 2 Sn at 2.52 Å and 2 Cd at 2.57 Å.", "Formation energy: −0.178 eV per atom, from hcp Cd (space group P6_3/mmc), grey Sn (space group Fd-3m) and black P (space group Cmce; measured enthalpies start from red P or else from white P, which lies higher).", "Magnetism: no moments survive from a start with parallel spins.", "Band gap (r²SCAN): 0.78 eV, direct, at Γ."]}, "run_times": {"this_calculation": ["VASP, r²SCAN single point, 3 runs (8 atoms): from 66 s (3×3×3 k-mesh, spin-polarised, light settings) to 2.0 min (128 k-points) on 4 vCPUs (AMD EPYC), summing to 4.9 min.", "The learned potential PET-OMat, finite-difference Hessian to precondition DFT's relaxation (8 atoms): 9 s on 4 vCPUs (AMD EPYC).", "VASP, r²SCAN relaxation (8 atoms, 75 k-points, 3 steps): 3.8 min on 4 vCPUs (AMD EPYC).", "VASP, r²SCAN single point with band energies (8 atoms, 5×5×5 k-mesh, bands at 73 k-points): 5.7 min on 4 vCPUs (AMD EPYC).", "Together these used 58 vCPU-minutes."]}}